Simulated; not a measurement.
{"formula": "NbV2O6", "space_group": "P1", "property": "refractive index and optical absorption", "method": {"name": "r²SCAN+U by independent particles, moved to HSE06's gap, without excitons, local fields, phonons or spin–orbit coupling", "program": "dft", "known_error": "We have no test on magnets, and in our tests on 54 other crystals with direct gaps over 1.2 eV, it missed the refractive index measured below the gap by 3% on average."}, "notes": ["HSE06 can hold up moments and open a false gap in a compound that is really a metal, as many with one d electron or a mixed valence are.", "The onsets share the error of HSE06's gap. In our tests on seven magnetic oxides of Ti or V, HSE06's gap was 0.9 to 2.2 eV wider than the measured one.", "The remaining notes are on the crystal's structure and ground state.", "In our tests on oxides, the gap in r²SCAN with a U missed measured ones by 0.5 eV on average, and was about as often too wide as too narrow.", "r²SCAN+U can choose the wrong magnetic order, or give one to a crystal that really has none."], "caution": "Some of these results are doubtful; see the notes after them.", "values": {"refractive_index_at_long_wavelengths": 2.35, "electronic_permittivity": 5.51, "refractive_index_at_589_nm": 2.54, "refractive_index_at_589_nm_by_polarisation": {"at 59° from b": 2.37, "at 29° from c": 2.52, "at 51° from a": 2.73}, "birefringence_at_long_wavelengths": 0.197, "birefringence_at_589_nm": 0.365, "abbe_number": null, "onset_of_direct_absorption_at_1_per_μm_eV": 2.44, "onset_above_band_gap_eV": 0.04, "onset_of_direct_absorption_at_10_per_μm_eV": 2.57, "direct_absorption_at_589_nm_per_μm": 0, "efficiency_of_an_ideal_solar_cell_0.5_μm_thick_by_direct_absorption_percent": 13.3}, "structure": {"cell": {"a": 3.711, "b": 5.093, "c": 6.162, "alpha": 67.98, "beta": 78.98, "gamma": 73.45}, "sites": [["Nb", "1a", 0, 0, 0], ["V", "1a", 0.3406, 0.2133, 0.3736], ["V", "1a", 0.9688, 0.6927, 0.5639], ["O", "1a", 0.1274, 0.277, 0.6838], ["O", "1a", 0.1777, 0.6304, 0.2644], ["O", "1a", 0.4741, 0.1386, 0.0553], ["O", "1a", 0.4928, 0.7565, 0.5475], ["O", "1a", 0.892, 0.1128, 0.3434], ["O", "1a", 0.9295, 0.7655, 0.857]], "relaxed_in": "r²SCAN+U (U = 1 eV on V)", "starting_structure": "a calculated one from the Alexandria database"}, "ground_state": {"method": "r²SCAN+U", "program": "dft", "energy_above_hull_meV_per_atom": 67, "magnetic_order": "antiferromagnetic"}, "notes_on_the_results": {"notes": ["Every transition is moved up by 1.31 eV, which makes the least direct gap 2.44 eV, as in HSE06. The band gap in HSE06 is 2.40 eV, and without phonons nothing is absorbed between the two.", "The transition across r²SCAN+U's least direct gap is weak: its Kane energy 2|p|²/m is 0.07 eV, as a mean over polarisations. No transition at that point up to 3.0 eV higher has a mean Kane energy of 1 eV.", "Some polarisation reaches 1 per μm at 2.44 eV, and at 2.56 eV all of them do, a spread of 0.12 eV. The first polarisation lies at 49° from a and the last at 46° from c, 84° apart.", "Up to 9 eV, the mean ε₂, smoothed, has peaks of 2.5 at 2.8 eV, 6.0 at 6.0 eV and 6.2 at 8.7 eV.", "The mean index rises by 0.3341 from 656 to 486 nm, for an Abbe number of 4.6, which doesn't count, since the crystal absorbs at or near those wavelengths.", "Sunlight (AM1.5G) offers 7.5 mA/cm² above the band gap of 2.40 eV, of which a film 500 nm thick on a mirror, with no reflection at its front, absorbs 6.9. With only the radiative loss of a perfect absorber with that gap, a film's efficiency would be 13.3%. That is as uncertain as the absorption near the edge.", "The shift exceeds the gap that it corrects, so the strength of the absorption near the edge is uncertain. Where that absorption is strong, the index is uncertain too, even at long wavelengths. In a magnet one shift for all transitions is crude, and those within an ion's own shell, which colour many such crystals, are missing."]}, "run_times": {"this_property": ["HSE06 single point with band energies (18 atoms, 36 k-points, bands at 7 k-points, spin-polarised): 70 s on 16 vCPUs (AMD EPYC).", "r²SCAN+U single point with independent-particle optics, 2 runs (18 atoms, 240 k-points, spin-polarised): 67 s (1 k-point for the optics, 53 empty bands) and 30 min (78 empty bands) on 16 vCPUs (AMD EPYC).", "Together these used 8.6 vCPU-hours."]}}